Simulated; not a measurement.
{"material": "Mg on InGaP₂(110)", "family": "semiconductors under one contact", "design": {"semiconductor": "InGaP2", "face": "(110)", "contact": "Mg"}, "name": "Mg on InGaP₂(110)", "semiconductor": "InGaP2", "semiconductor_face": "(110)", "contact": "Mg", "contact_structure": "hcp", "contact_space_group": "P6_3/mmc", "spin": "none, so any magnetic order is left out", "terminating_element": null, "segregated_element": null, "method": "Periodic cells of alternating semiconductor and contact, each with two interfaces and its own orientation of the contact, which takes the strain. The learned potential PET-MAD chose each cell's endings and arrangement. Our DFT code then relaxed all but the semiconductor's middle in r²SCAN (PAW, 480 eV). A barrier joins r²SCAN's Fermi level to the bulk's HSE06 band edges through the electrostatic potential in that middle, with spin–orbit coupling in the valence edge. It and the interface energy are means of the cell's two interfaces. The interface energy is against the bulk semiconductor and the strained contact, whose strain energy is the learned potential's, at the chemical potentials given, which are in the middle of any range that is left free, and against the pure element for any added atoms. That with no reservoir has each cell at the potentials that favour it least, of those that the two crystals allow with the difference between the two mixed elements held as given. A relaxation has settled once its forces are under 0.12 eV/Å and the next step promises under 0.03 eV, or once they are under 0.35 eV/Å and two steps have gained under 0.03 eV.", "check_against_measurements": {"summary": "The calculated electron barriers were compared with 84 published values, for cleanly laid metals and a few silicides on 16 semiconductors, and their difference between two semiconductors under one contact was 0.42 eV off (root mean square), or 0.38 eV without two partly finished cases. Diamond, SiC, GaN and ZnO were then set aside, as their barriers had been 0.6 to 1.2 eV off in separate checks of changing the contact, and on the other eleven it was 0.30 eV off, against 0.58 eV for predicting none, with barriers that were 0.16 eV too low on average, and nearly 0.4 eV on ZnS, ZnTe and CdTe. The difference between two contacts on one III–V crystal was worse than predicting none, and so was that between two nitrides or other such compounds on Si or Ge. On Ge, counting a later comparison, six of the seven contacts that were calculated under 0.35 eV measure 0.49 to 0.60. The ordered alloys, InAs, GaSb, AlSb, AlP, BP, BAs, BeTe, CdSe, the polar faces of CdS, compound contacts on any of these but Si and Ge, hole barriers, interface energies and the effect of changing the face are unchecked.", "properties": {"electron barrier": {"bar": "missed, with an error in a change of 0.42 eV, against a bar of 0.40 and 1.50 for predicting no change, once two partly finished cases are counted", "least_change_taken_as_resolved": "0.45 eV"}}, "failed": {"a barrier's change between two contacts on one III–V crystal": "an error in a change of 0.22 eV, against a bar of 0.40 and 0.17 for predicting no change", "a barrier's change between two nitrides or other such compounds on Si or Ge": "an error in a change of 0.36 eV, against a bar of 0.40 and 0.26 for predicting no change"}}, "notes": ["every interface is clean and at 0 K; the search lets the outer 3 to 4 Å of each crystal mix, which for a reactive metal can take up most or all of the contact, as that may be only 11 Å thick", "the search is short and can miss the lowest arrangement, and the barriers have no image lowering or band bending", "the k-mesh is shifted to leave out the zone's centre, so states at a band's very edge aren't sampled; a negative barrier means that the Fermi level lies in the band, and its size is rough", "VASP supplied the band edges' small steps from the k-mesh to the true extrema, and the spin–orbit shift", "the two mixed elements' chemical potentials differ as the energies of formation of InP and GaP do, or as nearly as the contact allows", "InGaP₂ is an ordered crystal, which stands for the alloy with equal parts"], "caution": "Some of these results are doubtful; see the notes after them.", "electron_barrier_eV": 0.59, "hole_barrier_eV": 1.14, "hse06_band_gap_eV": 1.73, "interface_energy_J_per_m2": -1.01, "interface_energy_with_no_reservoir_J_per_m2": -0.64, "values_are": "means over the cells", "cells_without_a_result": 0, "barrier_standard_error_eV": 0.14, "barrier_standard_error_is": "from the 0.14 eV by which such a contact's cells usually scatter", "chemical_potentials_against_the_elements_eV": {"In": -0.35, "Ga": -0.64, "P": -0.35, "Mg": 0.0}, "cells": [{"contact_face": "(0001)", "contact_strains_percent": [3.7, -5.7], "area_angstrom2": 68.6, "formula": "Ga18In16Mg45P43", "electron_barrier_eV": 0.59, "hole_barrier_eV": 1.14, "interface_energy_J_per_m2": -1.01, "k_mesh": [6, 2, 1], "largest_force_eV_per_angstrom": 0.078, "relaxation_settled": true, "thickest_mixed_layer_angstrom": 3.7, "contact_atoms": 45, "contact_atoms_over_3.6_angstrom_from_the_semiconductors": 16, "structure_from_the_learned_potential": {"lattice_angstrom": [[0.0, 5.714, 0.0], [-12.006, 0.0, 0.0], [4.935, 2.004, 40.047]], "species": ["Mg", "Mg", "Mg", "Mg", "Mg", "Mg", "Mg", "In", "Mg", "P", "P", "Mg", "Mg", "Mg", "Mg", "Mg", "P", "Mg", "Mg", "P", "P", "Mg", "P", "P", "P", "Ga", "Ga", "Ga", "In", "In", "In", "P", "P", "P", "Ga", "P", "Ga", "P", "Ga", "P", "P", "In", "P", "In", "P", "In", "Ga", "P", "Ga", "P", "Ga", "P", "P", "In", "P", "In", "P", "In", "Ga", "P", "Ga", "P", "Ga", "P", "P", "In", "P", "In", "P", "In", "Ga", "P", "Ga", "P", "Ga", "P", "P", "P", "P", "In", "In", "In", "Ga", "Ga", "Ga", "P", "P", "P", "P", "Mg", "Mg", "P", "P", "Mg", "Mg", "Mg", "Mg", "P", "P", "Mg", "Mg", "Mg", "Mg", "Mg", "Mg", "Mg", "Mg", "Mg", "Mg", "Mg", "Mg", "Mg", "Mg", "Mg", "Mg", "Mg", "Mg", "Mg", "Mg", "Mg", "Mg", "Mg"], "cartesian_positions_angstrom": [[-0.631, 0.252, -17.702], [-2.186, 3.003, -17.504], [-5.324, 3.33, -16.637], [-11.002, 3.177, -16.83], [-6.707, 0.468, -16.144], [-3.585, 0.232, -16.778], [-9.774, 0.247, -16.29], [-1.282, 4.66, -15.278], [-8.066, 3.502, -14.741], [-5.886, 2.095, -14.375], [-10.187, 2.062, -14.478], [-0.762, 1.804, -14.771], [-3.513, 3.06, -14.214], [-5.895, 5.891, -12.746], [-10.056, 5.932, -12.81], [-2.101, 0.233, -12.668], [-8.018, 4.594, -12.145], [-10.076, 3.062, -12.032], [-6.079, 3.023, -11.936], [-12.004, 4.633, -11.942], [-3.988, 4.429, -11.934], [-1.834, 3.009, -11.784], [-9.99, 1.372, -10.132], [-5.999, 1.292, -10.124], [-1.988, 1.304, -9.993], [-8.025, 5.734, -9.978], [-11.968, 5.744, -9.874], [-3.987, 5.718, -9.879], [-6.017, 2.827, -8.039], [-9.984, 2.84, -8.029], [-1.995, 2.871, -7.984], [-7.999, 4.406, -8.017], [-11.98, 4.392, -7.955], [-4.019, 4.38, -7.957], [-8.004, 0.0, -6.003], [-10.005, 1.308, -6.003], [-4.002, 0.0, -6.003], [-6.003, 1.308, -6.003], [0.0, 0.0, -6.003], [-2.001, 1.308, -6.003], [-8.004, 4.406, -4.002], [-10.005, 2.857, -4.002], [-4.002, 4.406, -4.002], [-6.003, 2.857, -4.002], [0.0, 4.406, -4.002], [-2.001, 2.857, -4.002], [-8.004, 0.0, -2.001], [-10.005, 1.308, -2.001], [-4.002, 0.0, -2.001], [-6.003, 1.308, -2.001], [0.0, 0.0, -2.001], [-2.001, 1.308, -2.001], [-8.004, 4.406, 0.0], [-10.005, 2.857, 0.0], [-4.002, 4.406, 0.0], [-6.003, 2.857, 0.0], [0.0, 4.406, 0.0], [-2.001, 2.857, 0.0], [-8.004, 0.0, 2.001], [-10.005, 1.308, 2.001], [-4.002, 0.0, 2.001], [-6.003, 1.308, 2.001], [0.0, 0.0, 2.001], [-2.001, 1.308, 2.001], [-8.004, 4.406, 4.002], [-10.005, 2.857, 4.002], [-4.002, 4.406, 4.002], [-6.003, 2.857, 4.002], [0.0, 4.406, 4.002], [-2.001, 2.857, 4.002], [-8.004, 0.0, 6.003], [-10.005, 1.308, 6.003], [-4.002, 0.0, 6.003], [-6.003, 1.308, 6.003], [0.0, 0.0, 6.003], [-2.001, 1.308, 6.003], [-0.019, 4.376, 7.977], [-7.994, 4.394, 7.97], [-4.004, 4.393, 7.967], [-10.006, 2.872, 7.989], [-2.024, 2.821, 8.038], [-5.991, 2.841, 8.025], [-0.03, 5.726, 9.895], [-4.028, 5.681, 9.927], [-7.978, 5.771, 9.869], [-10.026, 1.319, 10.04], [-2.022, 1.292, 10.105], [-5.991, 1.358, 10.122], [-0.017, 4.574, 12.041], [-1.984, 2.986, 11.948], [-10.027, 3.032, 11.877], [-8.011, 4.458, 11.884], [-4.009, 4.422, 11.947], [-6.018, 2.891, 12.196], [-9.959, 5.957, 12.458], [-2.126, 5.854, 12.776], [-5.962, 5.81, 12.579], [-9.756, 1.912, 14.311], [-1.91, 2.078, 14.35], [0.273, 3.575, 14.531], [-6.986, 1.338, 14.987], [-3.771, 1.063, 15.815], [-2.282, 3.884, 16.198], [-8.301, 4.091, 14.484], [-0.053, 0.724, 15.446], [-5.342, 4.073, 15.328], [-9.339, 2.051, 16.967], [-7.63, 4.862, 17.311], [-0.153, 2.269, 18.2], [-10.741, 4.941, 17.553], [-3.165, 2.288, 18.777], [-1.624, 5.231, 18.784], [-6.146, 2.091, 17.778], [-4.598, 5.03, 18.201], [-8.316, 0.723, 19.753], [-6.597, 3.949, 20.243], [0.725, 0.562, 20.578], [-9.684, 3.425, 19.944], [-2.358, 0.902, 21.498], [-0.607, 3.433, 21.069], [-5.288, 1.104, 20.733], [-3.682, 3.906, 21.371]]}, "structure_relaxed_in_r2scan": {"lattice_angstrom": [[0.0, 5.714, 0.0], [-12.006, 0.0, 0.0], [4.628, 1.94, 40.394]], "species": ["Mg", "Mg", "Mg", "Mg", "Mg", "Mg", "Mg", "In", "Mg", "P", "P", "Mg", "Mg", "Mg", "Mg", "Mg", "P", "Mg", "Mg", "P", "P", "Mg", "P", "P", "P", "Ga", "Ga", "Ga", "In", "In", "In", "P", "P", "P", "Ga", "P", "Ga", "P", "Ga", "P", "P", "In", "P", "In", "P", "In", "Ga", "P", "Ga", "P", "Ga", "P", "P", "In", "P", "In", "P", "In", "Ga", "P", "Ga", "P", "Ga", "P", "P", "In", "P", "In", "P", "In", "Ga", "P", "Ga", "P", "Ga", "P", "P", "P", "P", "In", "In", "In", "Ga", "Ga", "Ga", "P", "P", "P", "P", "Mg", "Mg", "P", "P", "Mg", "Mg", "Mg", "Mg", "P", "P", "Mg", "Mg", "Mg", "Mg", "Mg", "Mg", "Mg", "Mg", "Mg", "Mg", "Mg", "Mg", "Mg", "Mg", "Mg", "Mg", "Mg", "Mg", "Mg", "Mg", "Mg", "Mg", "Mg"], "cartesian_positions_angstrom": [[-0.544, 0.188, -17.854], [-2.123, 2.968, -17.754], [-5.192, 3.276, -16.683], [-10.961, 3.216, -16.864], [-6.695, 0.471, -16.225], [-3.648, 0.241, -17.063], [-9.73, 0.318, -16.347], [-1.525, 4.646, -15.455], [-8.091, 3.463, -14.99], [-5.924, 2.092, -14.383], [-10.245, 2.081, -14.457], [-0.764, 1.819, -14.794], [-3.542, 2.965, -14.155], [-5.915, 5.864, -12.794], [-10.086, 5.916, -12.832], [-2.116, 0.16, -12.77], [-8.038, 4.603, -12.135], [-10.075, 3.056, -12.025], [-6.123, 3.01, -11.949], [-12.027, 4.612, -11.929], [-4.014, 4.419, -11.922], [-1.85, 2.964, -11.774], [-10.003, 1.364, -10.119], [-6.01, 1.291, -10.118], [-2.001, 1.283, -9.965], [-8.034, 5.727, -9.988], [-11.98, 5.732, -9.883], [-4.0, 5.707, -9.889], [-6.023, 2.826, -8.05], [-9.991, 2.843, -8.037], [-2.002, 2.867, -7.994], [-8.004, 4.407, -8.007], [-11.988, 4.388, -7.946], [-4.024, 4.376, -7.951], [-8.004, 0.0, -6.003], [-10.005, 1.308, -6.003], [-4.002, 0.0, -6.003], [-6.003, 1.308, -6.003], [0.0, 0.0, -6.003], [-2.001, 1.308, -6.003], [-8.004, 4.406, -4.002], [-10.005, 2.857, -4.002], [-4.002, 4.406, -4.002], [-6.003, 2.857, -4.002], [0.0, 4.406, -4.002], [-2.001, 2.857, -4.002], [-8.004, 0.0, -2.001], [-10.005, 1.308, -2.001], [-4.002, 0.0, -2.001], [-6.003, 1.308, -2.001], [0.0, 0.0, -2.001], [-2.001, 1.308, -2.001], [-8.004, 4.406, 0.0], [-10.005, 2.857, 0.0], [-4.002, 4.406, 0.0], [-6.003, 2.857, 0.0], [0.0, 4.406, 0.0], [-2.001, 2.857, 0.0], [-8.004, 0.0, 2.001], [-10.005, 1.308, 2.001], [-4.002, 0.0, 2.001], [-6.003, 1.308, 2.001], [0.0, 0.0, 2.001], [-2.001, 1.308, 2.001], [-8.004, 4.406, 4.002], [-10.005, 2.857, 4.002], [-4.002, 4.406, 4.002], [-6.003, 2.857, 4.002], [0.0, 4.406, 4.002], [-2.001, 2.857, 4.002], [-8.004, 0.0, 6.003], [-10.005, 1.308, 6.003], [-4.002, 0.0, 6.003], [-6.003, 1.308, 6.003], [0.0, 0.0, 6.003], [-2.001, 1.308, 6.003], [-0.02, 4.386, 7.976], [-7.994, 4.387, 7.956], [-3.999, 4.395, 7.957], [-10.015, 2.875, 7.999], [-2.017, 2.831, 8.026], [-5.982, 2.844, 8.035], [-0.064, 5.727, 9.924], [-3.978, 5.684, 9.939], [-7.975, 5.769, 9.862], [-10.036, 1.306, 10.022], [-2.017, 1.32, 10.038], [-5.978, 1.331, 10.091], [-0.071, 4.632, 12.091], [-1.97, 2.864, 11.976], [-10.109, 3.051, 11.838], [-8.03, 4.414, 11.828], [-3.969, 4.412, 11.932], [-5.991, 2.872, 12.157], [-9.94, 5.961, 12.446], [-2.237, 5.476, 13.47], [-5.959, 5.756, 12.585], [-9.724, 1.984, 14.25], [-1.88, 2.114, 14.424], [0.295, 3.614, 14.573], [-6.834, 1.322, 15.005], [-3.585, 1.051, 16.07], [-2.223, 3.912, 16.273], [-8.139, 4.049, 14.434], [0.077, 0.766, 15.376], [-5.219, 4.14, 15.392], [-9.321, 2.039, 16.932], [-7.635, 4.849, 17.383], [-0.181, 2.298, 18.211], [-10.742, 4.933, 17.525], [-3.183, 2.334, 18.994], [-1.645, 5.249, 18.835], [-6.098, 2.126, 17.85], [-4.676, 5.051, 18.422], [-8.298, 0.724, 19.821], [-6.693, 3.886, 20.488], [0.7, 0.572, 20.582], [-9.726, 3.407, 20.003], [-2.313, 0.856, 21.651], [-0.687, 3.504, 21.179], [-5.367, 1.045, 21.002], [-3.775, 3.882, 21.734]]}}], "notes_on_the_results": {"notes": ["in cell 1 the two interfaces together are rich in the semiconductor's anions, as the search could choose among a face's endings and add atoms; a real contact with fewer to draw on could have another barrier", "in its cell the two crystals have mixed, so the interface isn't abrupt: the barrier there is that of the mixed layer found, and not of the contact's own crystal and face, and the interface energy includes the heat of that reaction, as far as this thin cell and short search let it go", "the search could add or remove atoms at the chemical potentials given, as if from a reservoir, and the interface energy includes what that gained; had the two crystals been their only source, with pure elements left over or the alloy's proportions shifted, the same cells would give −0.64 J/m², or less if those elements reacted in turn", "in cell 1 the thin contact has sheared, changed its structure or lost its order, as most atoms in its middle have left its crystal's sites, and the interface energy includes what that gained"]}, "run_times": ["structure search with the learned potential PET-MAD, 4 runs (122 to 186 atoms): 597 to 792 s each on 16 vCPUs (AMD EPYC).", "r²SCAN relaxation in our DFT code (122 atoms): 143 s on 16 vCPUs (AMD EPYC).", "r²SCAN single point in our DFT code (122 atoms): 307 s on 16 vCPUs (AMD EPYC)."]}